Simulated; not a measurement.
{"formula": "Ag2BeSiSe4", "space_group": "I-4", "property": "point defect", "of": {"defect": "Be on Si's site"}, "method": {"name": "HSE06 supercell at one k-point, with the atoms held where r²SCAN left them after a search in PBEsol, and corrected for its size", "program": "VASP 6.6.1, with our DFT code for the band gap and the permittivities, and pydefect 0.10.1 for the correction", "known_error": "This sort of defect wasn't checked systematically, but donors' levels deeper than 0.1 eV were 0.3 eV from measured ones on average, and anion vacancies' 0.5 eV."}, "notes": ["Charges from +2 to −2 were calculated, in a supercell of 48 atoms whose images lie 10.7 Å apart. There, at one mean-value k-point, away from Γ, VASP relaxed 15 defect structures with PBEsol, and then, with r²SCAN, the best at each charge that the defect held. A relaxation stops, often at its first step in the second functional, once it is predicted to gain under 4 meV more in the first or 8 meV in the second, and that gain is counted. One that runs out of steps may have up to 50 meV left. The size correction (after Kumagai and Oba) uses a static permittivity of 8.9 to 9.6 by axis.", "This Be has no valence electron left to give once the defect's charge is −2, so at 0 the further holes are on the host's atoms. Only the nearest neighbours are listed, so longer bonds may be left out.", "The remaining notes are on the crystal's structure and ground state.", "r²SCAN puts Cu's and Ag's filled d levels too high, so such a compound's gap is typically 0.6 to 1.1 eV too narrow, and can close."], "caution": "Some of these results are doubtful; see the notes after them.", "structure": {"cell": {"a": 5.907, "c": 10.243}, "sites": [["Ag", "2a", 0, 0, 0], ["Ag", "2c", 0, 0.5, 0.25], ["Be", "2b", 0, 0, 0.5], ["Si", "2d", 0, 0.5, 0.75], ["Se", "8g", 0.1946, 0.2484, 0.6219]], "relaxed_in": "r²SCAN", "starting_structure": "a calculated one from the Alexandria database"}, "values": {"host_band_gap_eV": 2.44, "stable_charges": [0, -1, -2], "further_charges_may_be_stable": true, "transition_levels": [{"charges": "0/-1", "above_valence_band_eV": null, "below_conduction_band_eV": null}, {"charges": "-1/-2", "above_valence_band_eV": null, "below_conduction_band_eV": null}]}, "ground_state": {"method": "r²SCAN", "program": "our DFT code", "energy_above_hull_meV_per_atom": 17, "magnetic_order": "none"}, "notes_on_the_results": {"notes": ["VASP then ran HSE06 on four of the defect's structures and on the perfect cell, with the atoms held. Those are the states that were stable in r²SCAN or might become so, and the hybrid hasn't tested any other charge. The valence-band top is the perfect cell's highest level, moved by r²SCAN's step from its k-point to the true top, and the gap of 2.4 eV is HSE06's by our DFT code.", "A carrier is widely spread in the hybrid. In so small a cell its exchange with itself and the size correction then make its level too deep, so that isn't settled. In our tests such acceptors came out 0.15 to 0.35 eV deeper than measured.", "A charge of +1 isn't counted, since its last carriers are probably the band's own, which only so small a cell holds near the defect.", "As the Fermi level rises through the gap, the defect's charge seems to go from +1 to 0, then −1, then −2. (+1/0) isn't settled, and came out 0.08 eV above the valence-band top and 2.36 eV below the conduction-band bottom. (0/−1) isn't settled, and came out 0.63 eV above the valence-band top and 1.81 eV below the conduction-band bottom. (−1/−2) isn't settled, and came out 0.87 eV above the valence-band top and 1.57 eV below the conduction-band bottom.", "Counting from the valence-band top, the study from r²SCAN's energies, in the same gap, has (0/−1) at 0.60 eV; (−1/−2) at 0.67 eV. Not all of that study's levels are settled.", "At a charge of −2, it has 4 Se at 2.23 Å, where Si had 4 Se at 2.29 Å. At a charge of −1, with one unpaired electron and 33% of the atoms' spin on two Se, it has 4 Se at 2.20 to 2.24 Å, where Si had 4 Se at 2.29 Å. At a charge of 0, it has 4 Se at 2.13 to 2.29 Å, where Si had 4 Se at 2.29 Å, and lies 0.4 Å off the site, and one Ag atom has moved 0.8 Å away from the defect's site, and two Se have formed a bond of 2.49 Å. At a charge of +1, with one unpaired electron and 39% of the atoms' spin on two Se and one Ag, it has 4 Se at 2.14 to 2.28 Å, where Si had 4 Se at 2.29 Å, and lies 0.4 Å off the site, and one Ag atom has moved 0.8 Å away from the defect's site, and two Se have formed a bond of 2.49 Å.", "At a charge of +1 a carrier has a wide orbital, which in so small a cell gains up to 0.12 eV too much by exchange with itself, so it may be bound that much less.", "HSE06 often makes so wide a gap too narrow, by a few tenths of an eV or, in the widest, by over 2 eV, so levels may lie further from one edge or both than is given, and one just inside the true gap may be missed."]}, "run_times": {"this_property": ["Our DFT code, r²SCAN single point (8 atoms, 4×4×4 k-mesh): 11 s on 4 vCPUs (AMD EPYC).", "Our DFT code, HSE06 single point with band energies (8 atoms, 4×4×4 k-mesh, bands at 2 k-points): 35 s on 16 vCPUs (AMD EPYC).", "Our DFT code, r²SCAN single point with band energies (8 atoms, 5×5×5 k-mesh, bands at 4 k-points): 9 s on 4 vCPUs (AMD EPYC).", "Our DFT code, r²SCAN DFPT Γ-point phonons, permittivity and Born charges with their ground state (8 atoms, 5×5×5 k-mesh, further k-points of its own for the field's response): 58 s on 16 vCPUs (AMD EPYC).", "pydefect, finite-size charge corrections, 21 runs: 2 to 4 s each on 4 vCPUs (AMD EPYC), summing to 50 s.", "Its runs, timed or not, include those on the perfect crystal, and the semilocal search for the defect's structures."]}}